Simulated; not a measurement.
{"material": "amorphous La₀.₅Tb₀.₅O₁.₀₉N₀.₂₇ on Si", "family": "amorphous insulators on silicon, germanium and other cubic channels", "design": {"channel": "Si", "host": "Tb", "guest": "La", "share": 0.5, "nitrogen": 0.2}, "what": "one cell of amorphous La₀.₅Tb₀.₅O₁.₀₉N₀.₂₇", "formula": "La20Tb20N10O45", "method": "Quenched from the melt with the learned potential PET-MAD, which also gave the vibrations, and relaxed with its cell in r²SCAN (our DFT code). The gap with vibrations is from one snapshot, so its difference from the gap at rest is noisy. A gap is at Γ. It passes over one filled level for every 20 anions, and up to as many empty ones that are spread over fewer than ten atoms. The optical permittivity is from r²SCAN in VASP.", "check_against_measurements": {"summary": "This method failed its check, against internal photoemission from one group on 12 channels and photoemission from seven groups on silicon. Between channels, a change in the insulator's conduction edge over the channel's valence edge was 0.68 eV off (root mean square), where 0.5 was allowed and predicting no change gives 0.70. A change of insulator was 0.69 eV off for electrons, against 0.64, and 0.87 for holes, against 0.92. Without silica, both were about twice as far off as predicting no change. Against internal photoemission, the conduction edges of insulators other than silica lay 0.5 eV too low on silicon, on average, and 0.5 eV too high on germanium. Barriers for holes were 0.7 eV too high on average, and Al₂O₃'s and HfO₂'s on silicon 0.9 to 2.3 eV too high. Nine of the alloy channels weren't compared, SiGe among them. The channel's gap, which the barrier for electrons subtracts, is unchecked, as are the density, the permittivity and the bonds.", "properties": {}}, "known_limit": "Where our DFT code holds a lanthanide's 4f shell in the core, it uses pslibrary's PAW files with an added f projector. That projector was set by agreement with VASP, so a repeat in VASP isn't wholly independent.", "caveats": ["The learned potential treated Tb as Y. DFT has Tb with its 4f shell in the core, so the edges leave out any 4f levels.", "By our own rule, a cell is partly crystallised if its cations' strongest Bragg peak is over half a perfect crystal's. Glassy ones have 0.15 to 0.4 of it, and some lie between.", "The hybrid's gaps of these glasses can miss those of real films by about 2 eV either way. Silica's is 9.9 eV against a measured 8.9 (Afanas'ev and Stesmans, 2000)."], "quench_ps": 13.8, "partly_crystallised": false, "density_g_cm3": 6.646, "optical_permittivity_zz": 4.49, "gap_ev": {"r2scan": 2.38, "hse06": 3.142, "dielectric_dependent_pbe0": 3.66, "dielectric_dependent_pbe0_with_vibrations": 3.506}, "cations": {"La": {"anions_around": 5.75, "median_bond_angstrom": 2.454}, "Tb": {"anions_around": 5.4, "median_bond_angstrom": 2.299}}, "largest_force_left_ev_angstrom": 0.042, "structure_from_learned_potential": {"lattice_angstrom": [[11.933, 0.0, 0.0], [0.0, 11.933, 0.0], [0.0, 0.0, 11.933]], "sites_fractional": [["La", 0.5663, 0.6807, 0.9284], ["O", 0.4294, 0.5923, 0.063], ["La", 0.0337, 0.1701, 0.3641], ["La", 0.5858, 0.4928, 0.1688], ["O", 0.6178, 0.321, 0.5936], ["La", 0.3816, 0.6855, 0.4476], ["La", 0.6911, 0.946, 0.0767], ["O", 0.7655, 0.4663, 0.7383], ["O", 0.7559, 0.7099, 0.5068], ["Tb", 0.7866, 0.0054, 0.5291], ["O", 0.2031, 0.3574, 0.0586], ["O", 0.2562, 0.6943, 0.3007], ["O", 0.9858, 0.2976, 0.7387], ["La", 0.627, 0.1027, 0.7481], ["O", 0.0372, 0.7186, 0.57], ["La", 0.3601, 0.6286, 0.7103], ["O", 0.6563, 0.8875, 0.2571], ["La", 0.8551, 0.8787, 0.8251], ["O", 0.1594, 0.2712, 0.5378], ["N", 0.6698, 0.385, 0.3206], ["O", 0.9756, 0.087, 0.8909], ["Tb", 0.3441, 0.4414, 0.9575], ["O", 0.9982, 0.5551, 0.7911], ["Tb", 0.5547, 0.2043, 0.0215], ["La", 0.1051, 0.6754, 0.9147], ["Tb", 0.8227, 0.3272, 0.6328], ["O", 0.896, 0.4618, 0.5245], ["Tb", 0.8185, 0.1836, 0.9474], ["N", 0.1234, 0.0777, 0.2043], ["N", 0.259, 0.3167, 0.8161], ["O", 0.1691, 0.3235, 0.2894], ["Tb", 0.5889, 0.4307, 0.7392], ["N", 0.7198, 0.1425, 0.0954], ["N", 0.5261, 0.5705, 0.6088], ["La", 0.8506, 0.4897, 0.9165], ["O", 0.8661, 0.0886, 0.3875], ["N", 0.4259, 0.0979, 0.6428], ["N", 0.1232, 0.9961, 0.4762], ["Tb", 0.6317, 0.7366, 0.6394], ["Tb", 0.9888, 0.1115, 0.7054], ["O", 0.752, 0.6162, 0.256], ["Tb", 0.447, 0.9096, 0.6246], ["La", 0.8978, 0.7067, 0.1634], ["O", 0.4785, 0.0825, 0.9017], ["O", 0.9836, 0.5808, 0.0388], ["La", 0.1358, 0.4222, 0.7011], ["O", 0.4227, 0.3483, 0.4325], ["O", 0.2372, 0.5606, 0.8456], ["Tb", 0.1103, 0.8757, 0.6329], ["O", 0.5196, 0.6009, 0.3335], ["O", 0.2303, 0.8166, 0.0303], ["O", 0.4656, 0.3504, 0.0724], ["La", 0.8862, 0.6239, 0.6403], ["N", 0.8066, 0.1433, 0.6483], ["O", 0.8649, 0.8534, 0.0293], ["O", 0.2919, 0.801, 0.6074], ["O", 0.7503, 0.7136, 0.7789], ["La", 0.7401, 0.1972, 0.2845], ["O", 0.4719, 0.0889, 0.1458], ["Tb", 0.5023, 0.1927, 0.4976], ["O", 0.6465, 0.9305, 0.6488], ["O", 0.4848, 0.7733, 0.7573], ["O", 0.9125, 0.3152, 0.2823], ["O", 0.0243, 0.7889, 0.2805], ["Tb", 0.3887, 0.972, 0.0326], ["Tb", 0.3482, 0.7333, 0.1429], ["N", 0.5064, 0.831, 0.4607], ["La", 0.1742, 0.9172, 0.3055], ["Tb", 0.3233, 0.1369, 0.8057], ["O", 0.9291, 0.9407, 0.6495], ["La", 0.0397, 0.4094, 0.1592], ["O", 0.6961, 0.5612, 0.0135], ["La", 0.0887, 0.6511, 0.4013], ["La", 0.0932, 0.9701, 0.0123], ["Tb", 0.8342, 0.4698, 0.3509], ["O", 0.1754, 0.058, 0.7119], ["La", 0.2827, 0.1964, 0.1777], ["N", 0.2401, 0.091, 0.9807], ["O", 0.51, 0.8299, 0.037], ["O", 0.4736, 0.5223, 0.8445], ["O", 0.3673, 0.1039, 0.3919], ["O", 0.3614, 0.8998, 0.2187], ["O", 0.623, 0.0896, 0.4163], ["Tb", 0.5626, 0.4554, 0.4593], ["O", 0.0548, 0.837, 0.828], ["O", 0.9851, 0.5511, 0.2794], ["O", 0.2322, 0.5366, 0.5364], ["Tb", 0.2512, 0.3849, 0.4358], ["Tb", 0.2484, 0.1091, 0.5428], ["La", 0.1086, 0.2493, 0.9271], ["O", 0.666, 0.2691, 0.87], ["Tb", 0.6533, 0.7369, 0.3575], ["O", 0.7351, 0.0182, 0.8887], ["O", 0.9318, 0.3285, 0.0002], ["Tb", 0.4969, 0.9766, 0.3207]]}, "structure_after_r2scan": {"lattice_angstrom": [[11.947, -0.148, -0.494], [-0.148, 11.722, 0.515], [-0.494, 0.515, 12.207]], "sites_fractional": [["La", 0.5438, 0.6865, 0.9229], ["O", 0.424, 0.5834, 0.0538], ["La", 0.0386, 0.1675, 0.3473], ["La", 0.5773, 0.4845, 0.17], ["O", 0.6183, 0.3147, 0.5994], ["La", 0.4028, 0.6865, 0.4299], ["La", 0.6808, 0.9402, 0.0799], ["O", 0.7752, 0.4587, 0.7377], ["O", 0.7652, 0.7472, 0.5356], ["Tb", 0.7783, 0.0013, 0.5477], ["O", 0.195, 0.3762, 0.0369], ["O", 0.2742, 0.5944, 0.2898], ["O", 0.9959, 0.2761, 0.7218], ["La", 0.6147, 0.0943, 0.7588], ["O", 0.05, 0.7046, 0.5693], ["La", 0.3437, 0.6173, 0.6883], ["O", 0.671, 0.8993, 0.2697], ["La", 0.8332, 0.8596, 0.8414], ["O", 0.1687, 0.282, 0.4938], ["N", 0.6825, 0.3825, 0.3322], ["O", 0.9684, 0.1115, 0.9219], ["Tb", 0.3399, 0.451, 0.9423], ["O", 0.9433, 0.6567, 0.8108], ["Tb", 0.5443, 0.2025, 0.0187], ["La", 0.1071, 0.7042, 0.9144], ["Tb", 0.8211, 0.3138, 0.6388], ["O", 0.9176, 0.4507, 0.5354], ["Tb", 0.8076, 0.1966, 0.9536], ["N", 0.1386, 0.0767, 0.207], ["N", 0.2542, 0.3249, 0.7911], ["O", 0.175, 0.3158, 0.2631], ["Tb", 0.5909, 0.4272, 0.7357], ["N", 0.7115, 0.1467, 0.0981], ["N", 0.527, 0.5676, 0.5903], ["La", 0.8276, 0.5341, 0.9192], ["O", 0.8674, 0.1093, 0.4178], ["N", 0.4227, 0.103, 0.6506], ["N", 0.1244, 0.0031, 0.4647], ["Tb", 0.6216, 0.7348, 0.6424], ["Tb", 0.9834, 0.0787, 0.7438], ["O", 0.8, 0.6337, 0.3026], ["Tb", 0.4383, 0.9138, 0.5975], ["La", 0.9196, 0.7099, 0.1743], ["O", 0.4678, 0.0728, 0.9105], ["O", 0.9891, 0.5997, 0.042], ["La", 0.1331, 0.3874, 0.6358], ["O", 0.4269, 0.343, 0.4117], ["O", 0.2406, 0.5979, 0.8428], ["Tb", 0.101, 0.8841, 0.6067], ["O", 0.5399, 0.6061, 0.3225], ["O", 0.2332, 0.8201, 0.0432], ["O", 0.4545, 0.3418, 0.0752], ["La", 0.8905, 0.6256, 0.6314], ["N", 0.8021, 0.1249, 0.6789], ["O", 0.8364, 0.8351, 0.0381], ["O", 0.286, 0.798, 0.5497], ["O", 0.708, 0.699, 0.8143], ["La", 0.7395, 0.1947, 0.2897], ["O", 0.4545, 0.0767, 0.1528], ["Tb", 0.5062, 0.1874, 0.4988], ["O", 0.6359, 0.9299, 0.6627], ["O", 0.4626, 0.7679, 0.734], ["O", 0.9126, 0.3154, 0.2629], ["O", 0.0705, 0.794, 0.2677], ["Tb", 0.3758, 0.9645, 0.0343], ["Tb", 0.3471, 0.7044, 0.1513], ["N", 0.5319, 0.8256, 0.47], ["La", 0.2112, 0.9296, 0.3241], ["Tb", 0.3114, 0.1393, 0.8039], ["O", 0.9305, 0.9253, 0.6487], ["La", 0.0393, 0.419, 0.1442], ["O", 0.6823, 0.5637, 0.034], ["La", 0.1118, 0.6522, 0.4082], ["La", 0.0848, 0.9821, 0.0376], ["Tb", 0.8594, 0.458, 0.3575], ["O", 0.1699, 0.0534, 0.6973], ["La", 0.2839, 0.2101, 0.1526], ["N", 0.2316, 0.105, 0.9772], ["O", 0.5018, 0.8256, 0.0447], ["O", 0.4739, 0.5176, 0.8314], ["O", 0.3782, 0.0526, 0.4245], ["O", 0.3803, 0.8389, 0.2638], ["O", 0.6248, 0.0903, 0.4252], ["Tb", 0.5729, 0.452, 0.4539], ["O", 0.0305, 0.8861, 0.8685], ["O", 0.0148, 0.5396, 0.289], ["O", 0.2401, 0.5266, 0.5232], ["Tb", 0.264, 0.4151, 0.3819], ["Tb", 0.2495, 0.1183, 0.5414], ["La", 0.0946, 0.2748, 0.9076], ["O", 0.6428, 0.2695, 0.8692], ["Tb", 0.6772, 0.7404, 0.3704], ["O", 0.7303, 0.0116, 0.9035], ["O", 0.9218, 0.354, 0.9807], ["Tb", 0.5113, 0.9685, 0.3259]]}, "run_times": ["r²SCAN and HSE06 on the channel's crystal in our DFT code (8 atoms): 26 s on 16 vCPUs (Intel Xeon).", "melt, quench and vibrations of the glass with PET-MAD, 6 runs (95 atoms): 1,534 to 2,235 s each on 4 vCPUs (AMD EPYC).", "r²SCAN relaxation of the glass in our DFT code, 6 runs (95 atoms): 331 to 864 s each on 16 vCPUs (AMD EPYC, Intel Xeon).", "levels of the glass in our DFT code, once with HSE06 and twice with dielectric-dependent PBE0, 6 runs (95 atoms): 306 to 1,058 s each on 16 vCPUs (AMD EPYC, Intel Xeon).", "melt and quench of the insulator on the channel with PET-MAD, 10 runs (211 atoms): 550 to 1,166 s each on 16 vCPUs (AMD EPYC, Intel Xeon).", "r²SCAN relaxation of the stack in our DFT code, 10 runs (211 atoms): 179 to 381 s each on 16 vCPUs (AMD EPYC)."]}